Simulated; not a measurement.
{"formula": "TlBi2NbO6", "space_group": "R3", "property": "electric field gradients and quadrupole couplings", "method": {"name": "r²SCAN", "program": "dft", "known_error": "In our tests on 74 crystals, 83 quadrupole couplings of various elements lay typically 10% from the measured ones, and within 25% four times in five, though small ones can be far off."}, "notes": ["The gradients are for atoms at rest. Vzz is the tensor's principal value of largest size. A coupling is the size of eQVzz/h, for the isotope's tabulated quadrupole moment Q (Stone, IAEA, INDC(NDS)-0833, 2021, and for Bi arXiv:2503.19488). A site's number counts its element's sites in the structure's order. The gradients are calculated with harder PAW data than usual, which can change the gradients at elements other than Bi by about a tenth.", "Spin–orbit coupling is left out, which can move the gradients at and beside Tl and Bi. In our tests it moved some heavy elements' by next to nothing, and Bi's in Bi₂Se₃ by over half.", "The remaining notes are on the crystal's structure and ground state.", "With spin–orbit coupling a gap in r²SCAN is usually too narrow, so it needn't be nearer the real one than the gap without."], "caution": "The crystal's structure or ground state is in some doubt; see the notes after the results.", "structure": {"cell": {"a": 5.799, "c": 17.912}, "sites": [["Tl", "3a", 0, 0, 0], ["Bi", "3a", 0, 0, 0.2202], ["Bi", "3a", 0, 0, 0.7658], ["Nb", "3a", 0, 0, 0.557], ["O", "9b", 0.0788, 0.7558, 0.495], ["O", "9b", 0.1103, 0.3524, 0.2863]], "relaxed_in": "r²SCAN", "starting_structure": "a calculated one from the Alexandria database"}, "values": {"sites": {"Tl": {"Vzz_1e21_V_per_m2": 10.7, "asymmetry": 0.0}, "Bi1": {"Vzz_1e21_V_per_m2": -29.4, "asymmetry": 0.0, "Vzz_axis": "along c", "isotope": "209Bi", "quadrupole_coupling_size_MHz": 300, "highest_NQR_line_MHz": 50.0}, "Bi2": {"Vzz_1e21_V_per_m2": -35.6, "asymmetry": 0.0, "Vzz_axis": "along c", "isotope": "209Bi", "quadrupole_coupling_size_MHz": 363, "highest_NQR_line_MHz": 60.6}, "Nb": {"Vzz_1e21_V_per_m2": 3.53, "asymmetry": 0.0, "isotope": "93Nb", "quadrupole_coupling_size_MHz": 27.3, "highest_NQR_line_MHz": 4.55}, "O1": {"Vzz_1e21_V_per_m2": 5.92, "asymmetry": 0.45, "isotope": "17O", "quadrupole_coupling_size_MHz": 3.66, "highest_NQR_line_MHz": 1.06}, "O2": {"Vzz_1e21_V_per_m2": 4.95, "asymmetry": 0.19, "isotope": "17O", "quadrupole_coupling_size_MHz": 3.07, "highest_NQR_line_MHz": 0.914}}}, "ground_state": {"method": "r²SCAN", "program": "dft", "energy_above_hull_meV_per_atom": 77, "magnetic_order": "none"}, "notes_on_the_results": {"notes": ["By Löwdin's projections, Bi1's p orbital along the axis of Vzz holds 0.63 electrons, and the two across it 0.51 each on average; Bi2's p orbital along the axis of Vzz holds 0.65 electrons, and the two across it 0.51 each on average. These counts move charge from anions to cations, so they compare only between sites with like neighbours, and to about 0.03 electron. In our tests an imbalance of under 0.2 electron followed the gradient poorly.", "The remaining notes are on the crystal's structure and ground state.", "The crystal's relaxation moved far from the starting structure.", "Without spin–orbit coupling, a wide gap in r²SCAN of an oxide of Bi is typically within about 10% of the measured edge of absorption."]}, "run_times": {"this_property": ["r²SCAN single point with electric field gradients (10 atoms, 245 k-points, 800 eV cutoff): 18 s on 4 vCPUs (AMD EPYC).", "r²SCAN single point (10 atoms, 245 k-points): 9 s on 4 vCPUs (AMD EPYC).", "Together these used 1.8 vCPU-minutes."]}}